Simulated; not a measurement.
{"formula": "CdCO3", "space_group": "R-3c", "property": "relaxed structure and ground state", "method": {"name": "BEEF-vdW", "program": "VASP 6.6.1", "in_general": "The crystal is relaxed with density functional theory in VASP, a plane-wave PAW code, using BEEF-vdW, a nonlocal van der Waals functional that was trained on molecules, solids and surfaces, with spin. DFT starts from a learned potential's guess (PET-MAD or PET-OMat) where that lies near the starting structure, and from the starting structure too where the guess goes far. A few collinear magnetic orders are tried wherever a moment survives, and the relaxation keeps the starting symmetry unless such an order lowers it. All this is at 0 K, for perfectly ordered crystals, without zero-point energy, spin–orbit coupling or a Hubbard U. VASP gives the energies, forces and stresses, and our own optimiser moves the atoms and the cell, with the stress corrected for the finite cutoff."}, "values": {"volume_Å3_per_atom": 12.19, "density_g_per_cm3": 4.7, "formation_energy_eV_per_atom": -1.37, "band_gap_eV": 2.73, "least_direct_gap_eV": 3.68, "magnetic_order": "none"}, "structure": {"cell": {"a": 5.018, "c": 16.774}, "sites": [["Cd", "6b", 0, 0, 0], ["C", "6a", 0, 0, 0.25], ["O", "18e", 0.2582, 0, 0.25]], "relaxed_in": "BEEF-vdW", "starting_structure": "a measured one from the Crystallography Open Database", "before_relaxation": {"space_group": "R-3c", "cell": {"a": 4.92, "c": 16.298}, "sites": [["Cd", "6b", 0, 0, 0], ["C", "6a", 0, 0, 0.25], ["O", "18e", 0.2614, 0, 0.25]]}}, "measured": ["Measured at an unlisted temperature: a = 4.920 Å and c = 16.298 Å (American Mineralogist 46, 1283, 1961; COD 9000100). The relaxed volume is 7.1% larger. In the measured cell, the relaxed fractional coordinates put every atom within 0.02 Å of its measured place."], "notes_on_the_results": {"notes": ["Relaxed CdCO₃: space group R-3c, 10 atoms in the primitive cell, 12.19 Å³ per atom, 4.70 g/cm³", "Neighbours: Cd has 6 O at 2.35 Å [CdO₆ octahedron]. C has 3 O at 1.30 Å. O has 1 C at 1.30 Å and 2 Cd at 2.35 Å.", "Formation energy: −1.370 eV per atom, from hcp Cd (space group P6_3/mmc), graphite (space group P6_3/mmc) and O₂ molecules.", "Magnetism: no moments survive from a start with parallel spins.", "Band gap (BEEF-vdW): 2.73 eV, indirect, from the zone-boundary point k = (0, 0.5, 1) to Γ. The least direct gap is 3.68 eV, at a point near k = (0, 0.08, 0.04). Here k is in the reciprocal axes of the conventional cell."]}, "run_times": {"this_calculation": ["VASP, BEEF-vdW single point, 2 runs (10 atoms): 32 s (50 k-points, spin-polarised, light settings) and 33 s (196 k-points) on 16 vCPUs.", "The learned potential PET-OMat, finite-difference Hessian to precondition DFT's relaxation (10 atoms): 5 s on 4 vCPUs (AMD EPYC).", "VASP, BEEF-vdW relaxation (10 atoms, 50 k-points, 3 steps): 47 s on 16 vCPUs (Intel Xeon).", "VASP, BEEF-vdW single point with band energies (10 atoms, 108 k-points, bands at 107 k-points): 1.7 min on 16 vCPUs (AMD EPYC).", "Together these used 58 vCPU-minutes."]}}